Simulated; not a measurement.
{"formula": "Rb3CeY2O6", "space_group": "C2/m", "property": "orbital make-up of the electronic states", "method": {"name": "r²SCAN+U (U = 1 eV on Ce), with Löwdin's projections of the states", "program": "dft", "known_error": "We haven't tested it with a U on an f shell, and without a U another choice of orbitals often changes a share by 10 to 60% of itself, and typically moves a centre by 0.1 eV, or by 0.3 for an early metal's d and 0.7 for a metal's p."}, "notes": ["The DFT code projects the states on free atoms' orbitals, made orthogonal by Löwdin's method, and our own script averages over energy, so counts and shares are approximate.", "A shell's centre is the mean energy of the middle 80% of its filled states, over all its element's atoms, and its marks are the means around their 10% and 90% points. Its count includes its share of the bonds, so a formally empty shell has one too.", "What a shell has below the lowest energy that is counted, as in the 2s bands of N, O and F, is left out, so its count can be short.", "Energies are from the valence-band top, and states are counted down to −12 eV, or −17 for Rb 4p. A shell may have gaps between its marks, so its centre is a mean and needn't be a level. Weight in a distant band can pull a mark far out, and the centre too.", "The U lowers the filled states of the shell that it acts on and raises the empty ones, so these figures depend on its size.", "The shares of the highest filled and the lowest empty state are means over any states that are degenerate with them. Those within 0.3 eV can differ, since a flatter band nearby can outweigh that state.", "The d shells of Ce and Y are wide enough to take in part of the neighbours' states, so their weight in the filled states can be too high.", "These states are calculated without spin–orbit coupling, which would split Ce 4f and Rb 4p.", "The remaining notes are on the crystal's structure and ground state.", "In our tests on UO₂, CeO₂ and CeF₃, the gap in r²SCAN+U was about 1 to 3 eV too narrow (against the measured gaps in Chen and Kaltsoyannis, J. Phys. Chem. C 126, 11426, 2022; Lukens et al., Chemical Science, 2023; and Itoh et al., Journal of Luminescence, 2009).", "r²SCAN+U can choose the wrong magnetic order, or give one to a crystal that really has none."], "caution": "Some of these results are doubtful; see the notes after them.", "structure": {"cell": {"a": 6.146, "b": 10.646, "c": 6.83, "beta": 107.45}, "sites": [["Rb", "2a", 0, 0, 0], ["Rb", "4g", 0, 0.3328, 0], ["Ce", "2d", 0, 0.5, 0.5], ["Y", "4h", 0, 0.1666, 0.5], ["O", "4i", 0.214, 0, 0.6773], ["O", "8j", 0.2318, 0.3274, 0.6776]], "relaxed_in": "r²SCAN+U (U = 1 eV on Ce)", "starting_structure": "a calculated one from the Alexandria database"}, "values": {"filled_shells": {"Rb 4p": {"electrons_per_atom": 5.9, "centre_eV": -13.0, "lower_mark_eV": -13.7, "upper_mark_eV": -12.7}, "Ce 5d": {"electrons_per_atom": 1.2, "centre_eV": -4.55, "lower_mark_eV": -5.2, "upper_mark_eV": -3.7}, "Ce 4f": {"electrons_per_atom": 1.2, "centre_eV": -0.44, "lower_mark_eV": -3.5, "upper_mark_eV": 0.0}, "Y 4d": {"electrons_per_atom": 1.2, "centre_eV": -4.47, "lower_mark_eV": -5.1, "upper_mark_eV": -3.6}, "O 2p": {"electrons_per_atom": 5.0, "centre_eV": -4.0, "lower_mark_eV": -4.9, "upper_mark_eV": -3.2}}, "shares_within_0.3_eV_of_the_valence_band_top_percent": {"Ce 4f": 98, "Y 4d": 1, "the rest": 1}, "shares_within_0.3_eV_of_the_conduction_band_bottom_percent": {"Y 4d": 28, "Ce 5d": 24, "O 2p": 5, "Ce 4f": 1, "the rest": 42}, "shares_of_the_highest_filled_state_percent": {"Ce 4f": 99}, "shares_of_the_lowest_empty_state_percent": {"Y 4d": 29, "Ce 5d": 24, "O 2p": 4, "the rest": 42}, "other_spins_edge_below_the_valence_band_top_eV": 3.02, "other_spins_edge_above_the_conduction_band_bottom_eV": 0.06, "top_and_bottom_have_opposite_spins": false}, "ground_state": {"method": "r²SCAN+U", "program": "dft", "energy_above_hull_meV_per_atom": 7, "magnetic_order": "ferromagnetic", "kind_of_order_is_decided_in_this_method": false}, "notes_on_the_results": {"notes": ["The highest energy at which Rb 4p holds most of the states is −12.48 eV, and the next band begins 6.95 eV above that.", "The rest of the states lies in shells that aren't named, such as most elements' outer s, or in no orbital, as between the atoms. At the conduction-band bottom it is so large that the named shells are a poor description. Most metals' empty p shells aren't projected on, so their neighbours' counts and shares take in part of that weight.", "The remaining notes are on the crystal's structure and ground state.", "The magnetic order is undecided, since the lowest states are too close to rank with confidence.", "The electrons with a U may settle in several states, and this is the lowest that a search found in this cell."]}, "run_times": {"this_property": ["r²SCAN+U single point with density of states (12 atoms, 180 k-points, 1,089-point k-mesh for the density of states, spin-polarised): 95 s on 16 vCPUs (Intel Xeon)."]}}